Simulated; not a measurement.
{"formula": "BaCa(SO4)2", "space_group": "P-3m1", "property": "Seebeck coefficient against doping and temperature", "of": {"carriers": "electrons"}, "method": {"name": "Boltzmann equation at a constant relaxation time, on r²SCAN's bands with spin–orbit coupling", "program": "The DFT code and BoltzTraP2 26.3.1", "known_error": "In our only tests with gaps over 1 eV in r²SCAN, on three oxides and TiCoSb, whose gaps reach 2.2 eV, it fell short of all 14 measured coefficients, typically by a third."}, "notes": ["BoltzTraP2 interpolated the bands from 49 k-points that symmetry leaves distinct, and misses further points near the edges by about 1 meV.", "Each mass is that of one parabolic band with as many electrons and the same conductivity or Seebeck coefficient.", "The values without an axis are for grains of all orientations side by side.", "While one sign of carrier conducts, the coefficient depends on how the relaxation time changes with energy, and not on its length. The second set of values has scattering in proportion to the density of states, which in doped crystals missed measurements by more, nearly always falling short, and sometimes had the wrong sign.", "The highest power factor is sought among the dopings of 10¹⁷ to 10²¹ per cm³ that give the coefficient the carriers' own sign, and leave the Fermi level within 0.5 eV of the gap.", "Doping only moves the Fermi level in the static crystal's bands, which is crude at 10²¹ per cm³. Phonon drag and polarons are left out, and whether the crystal can be so doped or so heated isn't calculated.", "The remaining notes are on the crystal's structure and ground state.", "The gap in r²SCAN is typically 20 to 30% too narrow, by our tests."], "values": {"net_doping_per_cm3": [1e+18, 1e+19, 1e+20, 1e+21], "seebeck_coefficient_microvolt_per_K": {"300 K": [-443, -250, -90, -20], "600 K": [-534, -337, -155, -40], "900 K": [-587, -389, -200, -58]}, "seebeck_coefficient_with_scattering_by_density_of_states_microvolt_per_K": {"300 K": [-393, -204, -61, -6], "600 K": [-484, -289, -114, -13], "900 K": [-536, -339, -154, -23]}, "seebeck_coefficient_by_axis_microvolt_per_K": {"a": {"300 K": [-444, -250, -91, -22], "600 K": [-535, -338, -156, -45], "900 K": [-589, -391, -202, -66]}, "c": {"300 K": [-442, -249, -89, -16], "600 K": [-532, -335, -153, -27], "900 K": [-582, -385, -195, -36]}}, "conductivity_over_relaxation_time_1e18_per_ohm_m_s": {"300 K": [0.041, 0.41, 4.0, 33], "600 K": [0.04, 0.4, 3.9, 32], "900 K": [0.038, 0.38, 3.8, 31]}, "conductivity_over_relaxation_time_by_axis_1e18_per_ohm_m_s": {"a": {"300 K": [0.041, 0.41, 4.0, 34], "600 K": [0.04, 0.4, 3.9, 34], "900 K": [0.039, 0.39, 3.8, 33]}, "c": {"300 K": [0.041, 0.41, 3.9, 30], "600 K": [0.039, 0.39, 3.8, 28], "900 K": [0.037, 0.37, 3.6, 26]}}, "fermi_level_above_the_conduction_band_bottom_eV": {"300 K": [-0.07, 0.0, 0.11, 0.48], "600 K": [-0.19, -0.07, 0.09, 0.48], "900 K": [-0.34, -0.15, 0.05, 0.46]}, "conductivity_mass_in_electron_masses": {"300 K": [0.69, 0.69, 0.71, 0.86], "600 K": [0.71, 0.71, 0.73, 0.88], "900 K": [0.74, 0.74, 0.75, 0.91]}, "seebeck_mass_in_electron_masses": {"300 K": [0.68, 0.68, 0.69, 0.68], "600 K": [0.68, 0.68, 0.69, 0.66], "900 K": [0.69, 0.69, 0.69, 0.65]}, "highest_power_factor_over_relaxation_time_1e10_W_per_m_K2_s": {"300 K": 3.4, "600 K": 9.4, "900 K": 16}, "doping_at_that_power_factor_per_cm3": {"300 K": 5e+19, "600 K": 1e+20, "900 K": 2e+20}, "seebeck_coefficient_at_that_power_factor_microvolt_per_K": {"300 K": -130, "600 K": -134, "900 K": -142}, "gap_of_these_bands_eV": 6.01}, "structure": {"cell": {"a": 5.333, "c": 7.754}, "sites": [["Ba", "1a", 0, 0, 0], ["Ca", "1b", 0, 0, 0.5], ["S", "2d", "1/3", "2/3", 0.2331], ["O", "2d", "1/3", "2/3", 0.0427], ["O", "6i", 0.1823, 0.8177, 0.2961]], "relaxed_in": "r²SCAN", "starting_structure": "a calculated one from the Alexandria database"}, "ground_state": {"method": "r²SCAN", "program": "dft", "energy_above_hull_meV_per_atom": 37, "magnetic_order": "none"}, "notes_on_the_results": {"notes": ["The bands have a gap of 6.01 eV, against a gap of 6.00 eV without spin–orbit coupling.", "Within 0.3 eV of their bottom, the conduction bands have minima at Γ (one valley)."]}, "run_times": {"this_property": ["r²SCAN+SOC single point with band energies, 2 runs (12 atoms, 75 k-points): 14 s (bands at 31 k-points) and 21 s (bands at 38 k-points) on 16 vCPUs (Intel Xeon).", "BoltzTraP2, band interpolation and Boltzmann transport (12 atoms, 8 bands, 49 irreducible k-points): 4 s on 4 vCPUs (Intel Xeon).", "BoltzTraP2, band interpolation and search for valleys (12 atoms, 8 bands, 49 irreducible k-points): 2 s on 4 vCPUs (Intel Xeon).", "Together these used 9.7 vCPU-minutes."]}}